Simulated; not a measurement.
{"formula": "Zr2CoP2", "space_group": "P6_3/mmc", "property": "orbital make-up of the electronic states", "method": {"name": "r²SCAN, with Löwdin's projections of the states", "program": "our DFT code", "known_error": "In our tests on 61 crystals, our DFT code and VASP agreed within 0.05 eV on a centre and 1 point on a share nine times in ten, but another choice of orbitals often changes a share by 10 to 60% of itself, and typically moves a centre by 0.1 eV, or by 0.3 for an early metal's d and 0.7 for a metal's p."}, "notes": ["Our DFT code projects the states on free atoms' orbitals, made orthogonal by Löwdin's method, and our own script averages over energy, so counts and shares are approximate.", "A shell's centre is the mean energy of the middle 80% of its filled states, over all its element's atoms, and its marks are the means around their 10% and 90% points. Its count includes its share of the bonds, so a formally empty shell has one too.", "Energies are from the Fermi level, and states are counted down to −12 eV, or −17 for Zr 4d and P 3p. A shell may have gaps between its marks, so its centre is a mean and needn't be a level. Weight in a distant band can pull a mark far out, and the centre too.", "Densities of states are of both spins, and are converged to about 5%, except beside narrow peaks and in dips. Those at the Fermi level are averaged over about 0.1 eV, so beside a steep edge they take in its tail.", "The rest of the states lies in shells that aren't named, such as most elements' outer s, or in no orbital, as between the atoms. Most metals' empty p shells aren't projected on, so their neighbours' counts and shares take in part of that weight.", "The remaining notes are on the crystal's structure and ground state.", "r²SCAN puts the magnetic metals Cr, Fe and Co too low in energy beside many of their compounds, so one that has been made can seem unstable, most of all where that element is among its competing phases.", "A non-collinear magnetic order, of which none was calculated, may be lower.", "r²SCAN can give a metal moments that are too large, or that the real one lacks, and can choose the wrong order."], "structure": {"cell": {"a": 3.83, "c": 12.581}, "sites": [["Zr", "4f", "1/3", "2/3", 0.6135], ["Co", "2b", 0, 0, 0.25], ["P", "2a", 0, 0, 0], ["P", "2c", "1/3", "2/3", 0.25]], "relaxed_in": "r²SCAN", "starting_structure": "a guess, made by putting other elements into another crystal's structure, and relaxing or resizing it with learned potentials"}, "values": {"filled_shells": {"Zr 4d": {"electrons_per_atom": 3.2, "centre_eV": -3.12, "lower_mark_eV": null, "upper_mark_eV": -0.6}, "Co 3d": {"electrons_per_atom": 7.9, "centre_eV": -2.15, "lower_mark_eV": -4.6, "upper_mark_eV": -0.8}, "P 3p": {"electrons_per_atom": 3.8, "centre_eV": -4.38, "lower_mark_eV": -6.1, "upper_mark_eV": -2.1}}, "states_at_the_fermi_level_per_eV_per_atom": 0.25, "mean_states_per_eV_per_atom_in_ranges_from_the_fermi_level": {"−1.5 to 0 eV": 0.7, "−0.3 to 0 eV": 0.29, "0 to 0.3 eV": 0.3, "0 to 1.5 eV": 0.47}, "shares_at_the_fermi_level_percent": {"Zr 4d": 49, "Co 3d": 35, "P 3p": 9, "the rest": 8}, "states_at_the_fermi_level_per_eV_per_atom_of_its_element": {"Zr 4d": 0.31, "Co 3d": 0.44, "P 3p": 0.054}}, "ground_state": {"method": "r²SCAN", "program": "our DFT code", "energy_above_hull_meV_per_atom": 24, "magnetic_order": "antiferromagnetic"}, "notes_on_the_results": {"notes": ["Part of Zr 4d lies far down, among the s bands, which pull its lower mark down to −8.0 eV, so that isn't given as a value.", "Within 1.5 eV of the Fermi level the density of states, per eV and atom and averaged over about 0.1 eV, is highest (1.19) at −0.95 eV. It stays above half of that from −1.63 to −0.63 eV, which reaches beyond those 1.5 eV. Within 1.5 eV of the Fermi level it is lowest (0.25) at the Fermi level."]}, "run_times": {"this_property": ["Our DFT code, r²SCAN single point with density of states (20 atoms, 162 k-points, 1,020-point k-mesh for the density of states, spin-polarised): 77 s on 16 vCPUs (AMD EPYC)."]}}